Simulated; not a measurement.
{"molecule": "MgCp(SH)", "what": "The cross section and rate for the ionisation of (cyclopentadienyl)(sulfanyl)magnesium by electrons, with its polarisability, in the gas", "formula": "C5H6MgS", "ligands": {"Cp": "cyclopentadienyl", "SH": "sulfanyl"}, "about": "Each species is calculated as one molecule in vacuum, in its lowest form found. Molecules are chosen to fill series, and some have never been made.", "series": ["The ions of Mg(SH)X, in the gas", "The ions of MgCpX, in the gas", "The ions of MgCp₂₋ₙ(SH)ₙ, in the gas"], "method": {"structure": "The lowest form found of the neutral, a singlet, from starts that the learned potential OrbMol-v2 proposed. It was relaxed in ωB97X-D3(BJ), in PySCF.", "cross_section": "The binary-encounter-Bethe (BEB) model of Kim and Rudd (Phys. Rev. A 50, 3954), a formula with no fitted constant, on the binding and kinetic energies of Hartree–Fock orbitals from PySCF 2.15.1. Those are in def2-TZVP. The level with the largest share (85%) of the orbital that ωB97X-D3(BJ)'s ion lacks is moved to ωB97M-V's vertical ionisation energy, as is any that lies above that, and the others keep Hartree–Fock's energies, which are often too deep. The rates depend strongly on those levels, so they're rougher than the peak. It's the total over all the ions that a collision gives, but leaves out excitation followed by autoionisation. Orbitals of like energies are listed together. Atoms beyond Ne have that basis uncontracted, and SBKJC core potentials, after Huo and Kim (Chem. Phys. Lett. 319, 576). Ionisation from those cores is left out.", "on_G₀W₀'s_levels": "The same sum, on ωB97X-D3(BJ)'s orbitals in that basis, with their binding energies from PySCF's G₀W₀ (density-fitted, by analytic continuation), and with no level moved. Each estimates a band of the photoelectron spectrum, without spin–orbit coupling, though beyond about 20 eV a real band often breaks up into satellites. Levels that DFT puts deeper than 40 eV only keep DFT's energies, and are marked so. A level's make-up is Löwdin's, in the free atoms' orbitals.", "dipole_and_polarisability": "ωB97M-V without its VV10 term, in PySCF, with all electrons in x2c-TZVPPall and diffuse functions. The polarisability is the electronic part alone, from the dipole in small static fields."}, "checks_against_measurements": ["On 13 measured peak cross sections of main-group molecules (etchants, CO2 and halides of Si, Ga, Ge and Sn), BEB on Hartree–Fock's levels is off by a mean of 1.54 Å² (20.6%), and it misses the limits that were set beforehand (20% in values, 50% in their differences, and 85% of those with the right sign). Its mean signed error is -9.8%, and its largest is 3.71 Å². Its differences between related molecules are 38% off, and 10 of the 11 that are clearly not zero have the right sign. On those 13, BEB on G₀W₀'s levels is off by 22.7%, and misses the limits too. On 7 more (alcohols, oxides of nitrogen and C2H2), which are too few to judge, the two are off by 12.5% and 20.6%, or 16.1% and 19.5% with a rough value for SiMe4.", "The rates, and the cross sections away from the peak, aren't checked.", "On 240 measured photoelectron bands up to 20 eV, of 50 small closed-shell molecules with no metal (matched in order), G₀W₀ is off by a mean of 0.24 eV (1.6%) and at most 1.0 eV, which passes the limit of 3% that was set beforehand. On 58 measured first bands of closed shells, many with heavy atoms, G₀W₀ is off by a mean of 0.15 eV (1.3%) and at most 0.5 eV, which passes the limit of 3% that was set beforehand. Radicals' aren't checked.", "On 16 measured polarisabilities (of hydrides, halides, three metallocenes and OsO4), ωB97M-V is off by a mean of 0.31 Å³ (3.6%), which passes the limit of 6% that was set beforehand, as do its trends. It had no case like this one, so this counts as unchecked."], "vertical_ionisation_energy_eV": {"ωB97M-V": 8.94, "PBE0-D3(BJ)": 8.54, "r²SCAN-D4": 8.36, "B2GP-PLYP-D3(BJ)": 8.82, "CCSD(T)": 8.97}, "Hartree–Fock_orbitals_[binding_eV,kinetic_eV,electrons]": [[9.1, 24.4, 2, "moved to the ionisation energy"], [9.2, 27.3, 2], [9.5, 19.6, 2], [10.4, 16.7, 2], [13.7, 17.8, 2], [14.6, 36.6, 4], [15.3, 22.3, 2], [15.3, 34.1, 4], [19.5, 25.8, 2], [20.4, 35.6, 4], [24.6, 11.6, 2], [26.5, 41.0, 4], [32.3, 37.4, 2], [306.0, 435.9, 10]], "BEB_cross_section_Å²": {"10 eV": 0.439, "12 eV": 1.87, "15 eV": 3.97, "20 eV": 7.79, "30 eV": 12.9, "50 eV": 16.8, "70 eV": 17.2, "100 eV": 16.4, "200 eV": 12.5, "500 eV": 7.16, "1000 eV": 4.3}, "its_peak": {"eV": 66, "Å²": 17.3}, "BEB_rate_coefficient_for_Maxwellian_electrons_m³_per_s": {"kT = 2 eV": {"value": 8.3e-16, "with_the_methods'_highest_and_lowest_ionisation_energies": [8.3e-16, 9.7e-16]}, "kT = 3 eV": {"value": 5.6e-15, "with_the_methods'_highest_and_lowest_ionisation_energies": [5.6e-15, 6.2e-15]}, "kT = 5 eV": {"value": 3e-14, "with_the_methods'_highest_and_lowest_ionisation_energies": [3e-14, 3.2e-14]}, "kT = 10 eV": {"value": 1.4e-13, "with_the_methods'_highest_and_lowest_ionisation_energies": [1.4e-13, 1.4e-13]}}, "on_G₀W₀'s_levels": {"G₀W₀_levels_[binding_eV,kinetic_eV,electrons,make-up]": [[9.0, 19.9, 2, "81% S 3p"], [9.2, 29.1, 2, "98% C 2p"], [9.4, 26.2, 2, "81% C 2p"], [10.2, 16.9, 2, "88% S 3p"], [13.2, 17.9, 2, "59% S 3p, 25% H 1s"], [13.4, 37.1, 4, "78% C 2p"], [13.9, 23.2, 2, "90% C 2p"], [14.1, 35.1, 4, "70% C 2p, 27% H 1s"], [17.8, 26.2, 2, "57% C 2p, 30% H 1s"], [18.3, 36.4, 4, "48% C 2p, 25% C 2s"], [21.1, 11.7, 2, "75% S 3s, 20% H 1s"], [22.8, 41.7, 4, "56% C 2s, 30% C 2p"], [27.3, 37.9, 2, "64% C 2s, 25% C 2p"], [280.0, 435.4, 10, "99% C 1s", "DFT's"]], "BEB_cross_section_Å²": {"10 eV": 0.453, "12 eV": 1.92, "15 eV": 4.4, "20 eV": 8.67, "30 eV": 14.4, "50 eV": 18.5, "70 eV": 18.9, "100 eV": 17.8, "200 eV": 13.6, "500 eV": 7.74, "1000 eV": 4.63}, "its_peak": {"eV": 64, "Å²": 18.9}, "BEB_rate_coefficient_for_Maxwellian_electrons_m³_per_s": {"kT = 2 eV": 8.9e-16, "kT = 3 eV": 6e-15, "kT = 5 eV": 3.3e-14, "kT = 10 eV": 1.5e-13}, "agreement": "Its first level, at 9.03 eV, is 1% above ωB97M-V's vertical ionisation energy. Its peak is 10% above that on Hartree–Fock's levels, and its rate at kT = 3 eV is 8% above theirs."}, "in_ωB97M-V": {"dipole_moment_D": 2.59, "mean_polarisability_Å³": 14.5}, "atoms_in_ωB97X-D3(BJ)_Å": "Mg 0.000 0.000 0.000; C -1.440 0.564 -1.702; C -0.243 1.316 -1.872; C -0.100 2.174 -0.746; C -1.208 1.952 0.120; C -2.037 0.959 -0.473; H -1.844 -0.164 -2.407; H 0.433 1.263 -2.726; H 0.705 2.893 -0.586; H -1.404 2.474 1.058; H -2.977 0.582 -0.066; S 1.179 -1.608 1.118; H 1.005 -2.515 0.141", "run_times": ["ωB97X-D3(BJ) relaxations of a neutral species, with its vibrations, and its single points in four functionals and with spin–orbit coupling, and its ions at that structure, its Hartree–Fock orbitals and its dipole in small fields, in PySCF (13 atoms): 441 s on 8 vCPUs (AMD EPYC).", "ωB97X-D3(BJ) single points of a neutral and its cation, with the neutral's Hartree–Fock orbitals and G0W0 levels, in PySCF (13 atoms): 78 s on 4 vCPUs (Intel Xeon)."]}